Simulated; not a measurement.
{"step": "CH2CHCH(CH2)O* → CH2CHCHCH2* + O*", "face": "Rh(100)", "about": "Part of a network of reactions for the thermal atomic layer deposition of Rh on itself. The slab was cut from the crystal at rev-vdW-DF2's lattice (a = 3.811 Å), and is 7.6 Å thick, with its lowest 60% of atoms held. In rev-vdW-DF2 its surface energy is 14% above that of the lowest face that was tried, (111). In rev-vdW-DF2's tests of this slab with Cl, CO and an adatom, a finer k-mesh than the energies' moved an energy of adsorption by up to 0.01 eV (0.6%), a wider cell (where the site was the same) by 0.007 eV (0.4%), and more held layers by 0.02 eV (1.1%), where the percentages are of those energies' mean size.", "method": "Plane-wave PAW DFT in our DFT code. rev-vdW-DF2 made the structures and vibrations, from starts that learned potentials proposed, and r²SCAN+rVV10, optB88-vdW and RPBE are single points on those structures. optB88-vdW is close kin to rev-vdW-DF2, so their agreement shows little, and RPBE has no dispersion, so it binds large fragments too weakly. A star marks what is adsorbed. Each fragment is alone in its cell on a clean face, where a film that grows is crowded and rough. Energies are electronic, with no zero-point energy unless they say so. The slab is Rh80, with its lowest 48 atoms held, in a cell of 1.16 nm² by 25 Å, with a dipole correction. Its k-mesh is 2×2 shifted for structures and 3×3 for energies, which are extrapolated from a Gaussian smearing of 0.2 eV. Each energy had a search for lower electronic states. rev-vdW-DF2's also tested for a magnet, and the other methods have spin only where it found one. Wavenumbers are with the slab held still, so by the reduced mass the stretch of a bond to one of its atoms is too low, by up to about half where that atom is much the lighter. Reactants and products are each at their lowest found, and apart, from runs that aren't among those timed here. Atoms count as bonded within 1.22 times the sum of their covalent radii plus 0.1 Å, and hollows of different stacking aren't told apart.", "search": "The learned potential PET-MAD began 18 scans and 40 guesses with the bonds half made, and refined the lowest, which it also tried at 24 other places. Another learned potential climbed from 32 copies of the lowest tops. DFT tried 2 of the lowest paths, and a lower one may exist. Moves between sites and conformers are taken to be faster than the step. One calculator jumped between all these structures, which is the likely cause of any warning on its trajectory's energy.", "known_errors": ["Against 15 barriers of small molecules on Ru, Rh, Ir and NiAl, derived from measurements (three are those of functionals that match molecular beams, one of them RPBE), the mean absolute error was 0.41 eV (46% of the mean size) in rev-vdW-DF2, 0.50 (55%) in r²SCAN+rVV10, 0.35 (39%) in optB88-vdW and 0.16 (18%) in RPBE. On average rev-vdW-DF2 put the 7 from the gas 0.56 eV (77%) too low, the 5 splittings on the surface 0.29 eV (31%) too low and the 3 recombinations 0.28 eV (22%) too high. In rev-vdW-DF2, 29 differences between them of over 0.2 eV (0.87 on average) were 58% off, and 86% had the right sign. So rev-vdW-DF2 missed our pass mark (0.2 eV and 25%, with differences under 50% off and 85% right in sign). RPBE met it. Trends between faces are barely tested. No measured case had a halogen, a precursor or a large ligand, or was on Mo or a silicide.", "A random 162 steps were searched again on PET-MAD alone, about three times as hard and from another seed. In rev-vdW-DF2 its top was over 0.1 eV lower (about 14% of a typical barrier) in 24, and that much higher in 11. Only 10 of the lower ones were converged saddles that lead to the products, and those were at most 0.5 eV lower.", "As a test of the program alone, VASP made r²SCAN+rVV10 single points on the same structures for 1099 steps of smaller fragments without spin. Its barriers differed from our DFT code's by a mean 0.004 eV (0.6% of their mean size), and by at most 0.03."], "outcome": "The top is a saddle that was converged on DFT's forces, with a negative curvature along its mode. DFT relaxations from its two sides gave the structures before and after it. Those could stop at 0.05 eV/Å, so either may be a shelf and no true minimum.", "top_above_the_reactants_eV": {"rev-vdW-DF2": 0.65, "r²SCAN+rVV10": 0.73, "optB88-vdW": 0.62, "RPBE": 0.65, "range": "0.11 eV, 17% of their mean size (0.11 eV without RPBE)"}, "reaction_energy_eV": {"rev-vdW-DF2": -0.77, "r²SCAN+rVV10": -0.84, "optB88-vdW": -0.76, "RPBE": -0.77, "range": "0.08 eV, 10% of their mean size (0.08 eV without RPBE)", "signs": "agree"}, "rates": {"about": "By transition-state theory, at kT/h over the highest in free energy of the top and the two sides, with no tunnelling, diffusion or count of equivalent paths. Where two fragments meet, a constant is per site, and is to be multiplied by both coverages. The adsorbate's atoms vibrate harmonically on a rigid slab, with imaginary modes and those under 50 cm⁻¹ raised to that, which understates the entropy of what is loosely bound.", "°C": [200, 300, 400], "forward": {"rev-vdW-DF2_zero_point_change_to_the_top_eV": -0.07, "rev-vdW-DF2_prefactor_over_the_top_at_300_°C_per_s": "1.8e+13", "log10_rate_constant_per_s": {"rev-vdW-DF2": [7.0, 8.2, 9.0], "r²SCAN+rVV10": [6.1, 7.4, 8.4], "optB88-vdW": [7.3, 8.4, 9.2], "RPBE": [7.0, 8.2, 9.0], "range": [1.2, 1.0, 0.8], "range_without_RPBE": [1.2, 1.0, 0.8]}}, "backward": {"rev-vdW-DF2_zero_point_change_to_the_top_eV": 0.01, "rev-vdW-DF2_prefactor_over_the_top_at_300_°C_per_s": "1.1e+12", "log10_rate_constant_per_s": {"rev-vdW-DF2": [-3.1, -0.5, 1.4], "r²SCAN+rVV10": [-4.7, -1.8, 0.3], "optB88-vdW": [-2.8, -0.2, 1.6], "RPBE": [-3.1, -0.5, 1.4], "range": [1.9, 1.6, 1.3], "range_without_RPBE": [1.9, 1.6, 1.3]}}}, "in_rev-vdW-DF2": {"apart": {"CH2CHCH(CH2)O*": "C to 1 Rh (×3); O to 2 Rh", "CH2CHCHCH2*": "C to 1 Rh (×4)", "O*": "O to 4 Rh"}, "along_the_path": {"before": {"eV_against_the_top_on_the_structures_mesh": -0.62, "parting_C6–O11_Å": 1.46, "bonded": "C to 1 Rh (×3); O to 2 Rh"}, "top": {"eV_against_the_top_on_the_structures_mesh": 0.0, "parting_C6–O11_Å": 2.01, "bonded": "C to 1 Rh (×3); O to 2 Rh"}, "after": {"eV_against_the_top_on_the_structures_mesh": -1.25, "parting_C6–O11_Å": 4.03, "bonded": "C to 2 Rh; C to 1 Rh (×3); O to 4 Rh"}}, "at_the_top": {"bonds_to_the_slab_Å": {"C1–Rh(s)": [2.19], "C4–Rh(s)": [2.16], "C8–Rh(s)": [2.12], "O11–Rh(s)": [1.95, 1.95]}, "own_bonds_Å": {"C1–C4": 1.44, "C4–C6": 1.45, "C6–C8": 1.45}, "bader_charge_e": -0.71, "bader_charges_e": {"C1": -0.15, "C4": -0.07, "C6": 0.11, "C8": -0.13, "O11": -0.74}, "work_function_eV": {"clean": 5.37, "with_it": 4.75}, "d_band_centre_of_the_bonded_atoms_when_clean_eV": -1.69, "largest_move_of_a_slab_atom_Å": 0.16, "wavenumbers_cm-1": "406i 94 117 151 307 315 357 389 399 412 496 516 632 720 843 851 890 920 996 1031 1046 1124 1175 1343 1362 1401 1414 2911 2962 3025 3038 3046 3066", "structure_Å": "C1 0.00 0.00 2.05; H2 0.98 -0.39 2.34; H3 -0.84 -0.68 2.25; C4 -0.20 1.41 2.28; H5 0.66 1.98 2.65; C6 -1.50 2.01 2.54; H7 -1.54 2.74 3.35; C8 -2.71 1.32 2.16; H9 -2.68 0.23 2.37; H10 -3.63 1.76 2.55; O11 -1.43 3.70 1.45; Rh(s) -0.03 1.10 0.15; Rh(s) -2.80 1.11 0.05; Rh(s) -2.83 3.82 0.10; Rh(s) -0.03 3.81 0.10"}}, "run_times": ["a search for a fragment's poses with the learned potential PET-MAD (91 atoms): 711 s on 16 vCPUs (AMD EPYC).", "a search for a step's saddles with the learned potential PET-MAD (91 atoms): 1,377 s on 16 vCPUs (AMD EPYC).", "rev-vdW-DF2 search for a saddle and its ends in our DFT code, with the learned potential PET-MAD choosing the steps (91 atoms): 1,584 s on 16 vCPUs (Intel Xeon).", "rev-vdW-DF2 relaxation of a slab in our DFT code (80 atoms): 67 s on 16 vCPUs (Intel Xeon).", "rev-vdW-DF2 single point on a slab in our DFT code, with a search for lower electronic states, 3 runs (80 to 91 atoms): 36 to 1,430 s each on 16 vCPUs (AMD EPYC, Intel Xeon).", "r²SCAN+rVV10 single point on a slab in our DFT code, with a search for lower electronic states, 2 runs (80 to 91 atoms): 157 to 229 s each on 16 vCPUs (AMD EPYC).", "optB88-vdW single point on a slab in our DFT code, with a search for lower electronic states, 2 runs (80 to 91 atoms): 98 to 129 s each on 16 vCPUs (Intel Xeon).", "RPBE single point on a slab in our DFT code, with a search for lower electronic states, 2 runs (80 to 91 atoms): 76 to 153 s each on 16 vCPUs (AMD EPYC, Intel Xeon).", "searches for saddles and their ends with a learned potential, and not DFT (91 atoms): 16 s on one shared H100.", "rev-vdW-DF2 force constants of an adsorbate by finite differences in our DFT code, 2 runs (91 atoms): 870 to 887 s each on 16 vCPUs (AMD EPYC)."]}